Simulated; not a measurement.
{"formula": "GaAlN2", "space_group": "Pmc2_1", "property": "point defect", "of": {"defect": "Mg on Al's site"}, "method": {"name": "HSE06 supercell at one k-point, with the atoms held where r²SCAN left them after a search in PBEsol, and corrected for its size", "program": "VASP 6.6.1, with our DFT code for the band gap and the permittivities, and pydefect 0.10.1 for the correction", "known_error": "Only two deep acceptors' levels were checked, which were 0.06 and 0.13 eV deeper than measured; it binds localised holes less deeply than our study in r²SCAN, by up to 2 eV in the widest gaps."}, "notes": ["Charges from +1 to −1 were calculated, in a supercell of 64 atoms whose images lie 9.8 Å apart. There, at one mean-value k-point, away from Γ, VASP relaxed seven defect structures with PBEsol, and then, with r²SCAN, the best at each charge that the defect held. A relaxation stops, often at its first step in the second functional, once it is predicted to gain under 4 meV more in the first or 8 meV in the second, and that gain is counted. One that runs out of steps may have up to 50 meV left. The size correction (after Kumagai and Oba) uses a static permittivity of 8.6 to 9.7 by axis.", "Only the nearest neighbours are listed, so longer bonds may be left out.", "The remaining notes are on the crystal's structure and ground state.", "The gap in r²SCAN is typically 20 to 30% too narrow, by our tests."], "caution": "Some of these results are doubtful; see the notes after them.", "values": {"host_band_gap_eV": 4.38, "stable_charges": [0, -1], "further_charges_may_be_stable": true, "transition_levels": [{"charges": "0/-1", "above_valence_band_eV": 0.5, "below_conduction_band_eV": 3.88}]}, "structure": {"cell": {"a": 3.145, "b": 5.438, "c": 5.093}, "sites": [["Ga", "2a", 0, 0.1683, 0], ["Al", "2b", 0.5, 0.3342, 0.4995], ["N", "2a", 0, 0.1734, 0.385], ["N", "2b", 0.5, 0.3404, 0.8712]], "relaxed_in": "r²SCAN", "starting_structure": "an ordered model of a disordered alloy, made by putting other elements into a structure from the Materials Project or the Crystallography Open Database and relaxing it with the learned potential PET-OMat"}, "ground_state": {"method": "r²SCAN", "program": "our DFT code", "energy_above_hull_meV_per_atom": 3, "magnetic_order": "none"}, "notes_on_the_results": {"notes": ["VASP then ran HSE06 on two of the defect's structures and on the perfect cell, with the atoms held. Those are the states that were stable in r²SCAN or might become so, and the hybrid hasn't tested any other charge. The valence-band top is the perfect cell's highest level, moved by r²SCAN's step from its k-point to the true top, and the gap of 4.4 eV is HSE06's by our DFT code.", "As the Fermi level rises through the gap, the defect's charge goes from 0 to −1. (0/−1) lies 0.50 eV above the valence-band top and 3.88 eV below the conduction-band bottom. No positive state was found to be stable in the gap (but no starting structure put a second hole into the first one's distortion).", "Counting from the valence-band top, the study from r²SCAN's energies, in the same gap, has (0/−1) at 0.77 eV. That study's energy at a charge of 0 isn't plain r²SCAN's, whose self-interaction tends to spread a carrier. The trapped hole's energy is taken from its orbital, as calculated in the same structure without that carrier.", "At a charge of −1, it has 4 N at 2.02 Å, where Al had 4 N at 1.89 Å. At a charge of 0, with one unpaired electron and 60% of the atoms' spin on one N, it has 4 N at 1.99 to 2.18 Å, where Al had 4 N at 1.89 Å.", "At a charge of 0 a carrier has a wide orbital, which in so small a cell gains up to 0.19 eV too much by exchange with itself, so it may be bound that much less. With self-interaction taken out, the study in r²SCAN traps a hole 0.77 eV from the valence-band top, at a charge of 0. Methods can differ by half an eV or more on such a carrier, even on one structure.", "HSE06 often makes so wide a gap too narrow, by a few tenths of an eV or, in the widest, by over 2 eV, so levels may lie further from one edge or both than is given, and one just inside the true gap may be missed."]}, "run_times": {"this_property": ["Our DFT code, r²SCAN single point (8 atoms, 108 k-points): 5 s on 4 vCPUs (AMD EPYC).", "Our DFT code, HSE06 single point (8 atoms, 72 k-points): 9 s on 16 vCPUs (AMD EPYC).", "Our DFT code, r²SCAN single point with band energies (8 atoms, 250 k-points, bands at 4 k-points): 7 s on 4 vCPUs (AMD EPYC).", "Our DFT code, r²SCAN DFPT Γ-point phonons, permittivity and Born charges with their ground state (8 atoms, 108 k-points, further k-points of its own for the field's response): 10 s on 16 vCPUs (AMD EPYC).", "pydefect, finite-size charge corrections, 10 runs: 2 to 3 s each on 4 vCPUs (AMD EPYC), summing to 22 s.", "Its runs, timed or not, include those on the perfect crystal, and the semilocal search for the defect's structures."]}}